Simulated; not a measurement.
{"formula": "Cu2HgSnS4", "space_group": "I-42m", "property": "dilute substitutional solute", "of": {"solute": "Al"}, "method": {"name": "r²SCAN supercell, relaxed in a fixed cell and corrected for its strain", "program": "dft", "known_error": "In pure non-magnetic metals, plain r²SCAN missed 22 measured heats of solution by 0.13 eV on average and up to 0.5, 32 changes of volume by 0.6 Å³ and up to 3.8, with transition metals' the worst, and 18 bindings with a vacancy by 0.07 eV and up to 0.2, and all three heats at saturation were 0.3 to 0.7 eV too high; no compound was checked."}, "notes": ["One atom of Al took the place of one of Sn or Hg or Cu or S in a supercell of 48 atoms that repeats every 10.4 Å, and the atoms were relaxed in the fixed cell. Each of four unlike sites was calculated.", "The values leave out spin–orbit coupling.", "The remaining notes are on the crystal's structure and ground state.", "r²SCAN puts Cu's and Ag's filled d levels too high, so such a compound's gap is typically 0.6 to 1.1 eV too narrow, and can close."], "caution": "Some of these results are doubtful; see the notes after them.", "structure": {"cell": {"a": 5.587, "c": 10.934}, "sites": [["Cu", "4d", 0, 0.5, 0.25], ["Hg", "2a", 0, 0, 0], ["Sn", "2b", 0, 0, 0.5], ["S", "8i", 0.2399, 0.2399, 0.3588]], "relaxed_in": "r²SCAN", "starting_structure": "a calculated one from the Materials Project"}, "values": {"replaces": "Sn", "heat_of_solution_from_its_element_eV": -2.32, "chemical_potential_of_the_replaced_atom_for_that_heat_from_its_element_eV": -0.51, "heat_of_solution_at_saturation_eV": 0.28, "change_of_volume_Å3_per_solute_atom": -12.4}, "ground_state": {"method": "r²SCAN", "program": "dft", "energy_above_hull_meV_per_atom": 6, "magnetic_order": "none"}, "notes_on_the_results": {"notes": ["Its heat of solution on Sn is −2.32 eV, counted from fcc Al (space group Fm-3m), so dissolving it gives off heat. That is for the growth of the host that favours the solute most, with a chemical potential, counted from the element at 0 K, of −0.51 eV for Sn, in equilibrium with elemental Hg, solid HgS from the Materials Project and solid SnS₂ from the Materials Project. The heat would be −1.43 eV on Hg, −0.59 eV on Cu and 1.74 eV on S, in the growth that favours each. At saturation the heat on Sn is 0.28 eV, with chemical potentials, counted from the elements at 0 K, of −2.60 eV for Al and −0.51 eV for Sn, in equilibrium with elemental Hg, solid HgS from the Materials Project, solid SnS₂ from the Materials Project, solid Cu₃SnS₄ from Alexandria and solid CuAlSnS₄ from the Materials Project. That heat depends on how stable solid Cu₃SnS₄ really is, for which only a predicted structure was used. The higher the heat at saturation, the less dissolves.", "With the Al on Sn, relaxing moves the nearest atoms: 4 S by 0.16 Å inwards. The Al stays on the site, and as nearest neighbours has 4 S at 2.28 Å. By the cell's stress and the host's bulk modulus, each atom of Al would shrink the crystal by 12.4 Å³, or 58% of a mean atom's volume. For the fixed cell's strain, 0.02 eV has been taken off its energy there. This state has no moments, and no run started with one on the solute.", "On Hg the Al would change the volume by −6.5 Å³, and has 4 S at 2.30 Å. On Cu it would change the volume by +9.7 Å³, and has 4 S at 2.18 to 2.32 Å. On S it would change the volume by +8.1 Å³, ends 0.53 Å off the site, and has 2 Cu at 2.48 Å, 1 Hg at 2.48 Å and 1 Sn at 2.73 Å.", "No site between the atoms was calculated. Each cell was relaxed again after the Al had been pushed 0.3 Å off its place, so that no symmetry could hold it. That gained no more than 0.02 eV. A lower form may still have been missed. Zero-point motion and the entropy of vibrations are left out.", "Only the neutral solute was calculated. The host's bands only touch or overlap slightly, so the real crystal may have a gap, and a charged solute may then cost less."]}, "run_times": {"this_property": ["Choice of a supercell: 4 s on 16 vCPUs (AMD EPYC).", "r²SCAN single point (8 atoms, 1,050 k-points): 28 s on 16 vCPUs (AMD EPYC).", "r²SCAN single point, 10 runs: from 32 s (8 atoms, 1,050 k-points) to 8.3 min (48 atoms, 175 k-points, spin-polarised) on 16 vCPUs, summing to 26 min.", "r²SCAN relaxation in a fixed cell, 13 runs (48 atoms, 3×3×3 k-mesh): from 52 s (5 steps) to 3.2 min (16 steps) on 16 vCPUs, summing to 21 min.", "Together these used 13 vCPU-hours.", "Its runs, timed or not, include those on the perfect crystal, but not any shared ones behind its elements' energies and its competing phases."]}}